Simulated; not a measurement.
{"formula": "ZnV2O6", "space_group": "Pbcn", "property": "point defect", "of": {"defect": "Ni on Zn's site"}, "method": {"name": "HSE06 supercell at one k-point, with the atoms held where r²SCAN left them after a search in PBEsol, and corrected for its size", "program": "VASP 6.6.1, with our DFT code for the band gap and the permittivities, and pydefect 0.10.1 for the correction", "known_error": "Twelve levels of V to Ni in five semiconductors, none an oxide or halide, lay 0.2 eV too near the valence band on average and up to 0.75."}, "notes": ["Charges from +2 to −2 were calculated, in a supercell of 144 atoms whose images lie 11.1 Å apart. There, at one mean-value k-point, away from Γ, VASP relaxed 25 defect structures with PBEsol, and then, with r²SCAN, the best at each charge that the defect held. A relaxation stops, often at its first step in the second functional, once it is predicted to gain under 4 meV more in the first or 8 meV in the second, and that gain is counted. One that runs out of steps may have up to 50 meV left. The size correction (after Kumagai and Oba) uses a static permittivity of 22 to 34 by axis.", "VASP then ran HSE06 on five of the defect's structures and on the perfect cell, with the atoms held. Those are the states that were stable in r²SCAN or might become so, with any other spin that lay lowest in PBEsol but that neither of the two could hold, and the hybrid hasn't tested any other charge. The valence-band top is the perfect cell's highest level, moved by r²SCAN's step from its k-point to the true top, and the gap of 3.5 eV is HSE06's by our DFT code.", "An electron that might trap itself beside it wasn't sought. Only the nearest neighbours are listed, so longer bonds may be left out.", "The remaining notes are on the crystal's structure and ground state.", "In our tests on thirteen oxides of pentavalent V, the gap in r²SCAN was from 13% narrower than the measured one to 30% wider, and more often wider."], "caution": "Some of these results are doubtful; see the notes after them.", "structure": {"cell": {"a": 13.515, "b": 5.589, "c": 4.778}, "sites": [["Zn", "4c", 0, 0.188, 0.25], ["V", "8d", 0.1627, 0.3158, 0.7464], ["O", "8d", 0.0837, 0.1247, 0.5988], ["O", "8d", 0.0984, 0.3997, 0.0516], ["O", "8d", 0.2467, 0.3644, 0.4046]], "relaxed_in": "r²SCAN", "starting_structure": "a calculated one from the Materials Cloud three-dimensional crystals database, as copied in the data set Massive Atomic Diversity"}, "values": {"host_band_gap_eV": 3.51, "transition_levels": [{"charges": "+2/+1", "above_valence_band_eV": 0.2, "below_conduction_band_eV": 3.31}, {"charges": "+1/0", "above_valence_band_eV": 0.47, "below_conduction_band_eV": 3.03}, {"charges": "0/-1", "above_valence_band_eV": 3.24, "below_conduction_band_eV": 0.26}]}, "ground_state": {"method": "r²SCAN", "program": "our DFT code", "energy_above_hull_meV_per_atom": 11, "magnetic_order": "none"}, "notes_on_the_results": {"notes": ["As the Fermi level rises through the gap, the defect's charge goes from +2 to +1, then 0, then −1. (+2/+1) lies 0.20 eV above the valence-band top and 3.31 eV below the conduction-band bottom. (+1/0) lies 0.47 eV above the valence-band top and 3.03 eV below the conduction-band bottom. (0/−1) lies 3.24 eV above the valence-band top and 0.26 eV below the conduction-band bottom.", "Counting from the valence-band top, the study from r²SCAN's energies, in the same gap, has (+2/+1) at 0.88 eV; (+1/0) at 1.03 eV; (0/−1) at 3.01 eV. Not all of that study's levels are settled.", "At a charge of 0, with two unpaired electrons and 85% of the atoms' spin on one Ni, it has 6 O at 1.98 to 2.05 Å, where Zn had 6 O at 2.02 to 2.20 Å. At a charge of −1, with one unpaired electron and 78% of the atoms' spin on one Ni and one V, it has 6 O at 1.98 to 2.05 Å, where Zn had 6 O at 2.02 to 2.20 Å. At a charge of +1, with one unpaired electron and 72% of the atoms' spin on one Ni, it has 6 O at 1.86 to 2.02 Å, where Zn had 6 O at 2.02 to 2.20 Å. At a charge of +2, it has 6 O at 1.88 to 1.94 Å, where Zn had 6 O at 2.02 to 2.20 Å.", "At a charge of −1, HSE06 leaves a force of 3.0 eV/Å, net of any in the perfect cell, on an atom, so that state might gain up to some tenths of an eV by relaxing.", "Where Ni has a partly filled d or f shell, its levels are less sure, since its structures and spins come from semilocal functionals, and a hybrid too can misplace such a shell. That near the valence-band top, and at so high a charge, (+2/+1) may not lie in the gap at all, given the error of the correction for the cell's size.", "In the study in r²SCAN, the last electron at a charge of −1 is bound hardly more deeply, if at all, than one that traps itself in the perfect crystal, which gains 0.35 eV with its self-interaction avoided. So it may belong or pass to the host, and that charge may not be stable. In such a compound of V, HSE06's gap may be too wide as well as too narrow, and the levels' depths err with it.", "The remaining notes are on the crystal's structure and ground state.", "Another structure of this formula, one from the Materials Project in space group C2/m, lies 6 meV per atom below the crystal."]}, "run_times": {"this_property": ["Our DFT code, r²SCAN single point (36 atoms, 24 k-points): 17 s on 4 vCPUs (AMD EPYC).", "Our DFT code, HSE06 single point with band energies (36 atoms, 24 k-points, bands at 6 k-points): 4.4 min on 16 vCPUs (AMD EPYC).", "Our DFT code, r²SCAN single point with band energies (36 atoms, 64 k-points, bands at 4 k-points): 8 s on 16 vCPUs (AMD EPYC).", "Our DFT code, r²SCAN DFPT Γ-point phonons, permittivity and Born charges with their ground state (36 atoms, 40 k-points, further k-points of its own for the field's response): 1.8 min on 16 vCPUs (AMD EPYC).", "pydefect, finite-size charge corrections, 30 runs: 2 to 4 s each on 4 vCPUs, summing to 81 s.", "Its runs, timed or not, include those on the perfect crystal, and the semilocal search for the defect's structures."]}}